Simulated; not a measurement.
{"guest": "F", "face": "CsCl-type RuSi(110)", "about": "F on the face and between the atoms under it. That bears on whether it gathers at the face of a growing film of RuSi, or is buried in it. The face was cut from the crystal with a = 2.93 Å, with Ru and Si outermost.", "coverage": "7 F atoms in the cell, or 9.6 on each nm². One goes under the face while the others stay on their sites.", "method": "Plane-wave PAW DFT in VASP 6.6.1, with its usual datasets at 450 eV. rev-vdW-DF2 made the structures, from the proposals of the learned potential PET-MAD. RPBE, BEEF-vdW and r²SCAN+rVV10 are single points on those, with all lengths scaled to each one's own lattice. The face is an ideal one, in a small cell with no other defect, and energies are electronic unless they say otherwise. The slab is Ru36Si36, 10.4 Å thick with its lowest 24 atoms held, in a cell of 0.73 nm² by 23.9 Å. Its k-mesh is 3×3 for structures and 4×4 shifted for energies, which are extrapolated from a Gaussian smearing of 0.2 eV, and have a dipole correction. The slab's runs have no spin, and each state was tested for a magnet from one start in rev-vdW-DF2. Against rev-vdW-DF2's, lengths are +0.6% in RPBE, +0.3% in BEEF-vdW, -0.6% in r²SCAN+rVV10. A depth is measured from the surface that a ball of radius 4 Å traces as it rolls over the film's nuclei. An atom is on the face where that is negative, shallow down to 2.15 Å, and deep from there to 4.3 Å.", "search": "PET-MAD relaxed 64 layers on the lone atom's sites, and DFT 4 of them. The layer is the lowest whose atoms all stay apart and on the face. The atom that goes under is PET-MAD's most weakly bound, among those whose removal moves no other by over 0.9 Å, if there are any. PET-MAD relaxed 480 starts of that atom, on the face and under it, and found 91 minima that leave the other atoms on their sites. DFT relaxed the lowest few of each zone, and also started in up to three shallow holes where PET-MAD has no minimum. A zone's state is the lowest that ended there. Any structure in which whole planes of the film had slid was set aside, even if lower, since these values are for the unfaulted film. PET-MAD then tried 96 bands between near minima, and 48 pushes of the atom. A top is the highest saddle that DFT converged on the lowest route that was found between two states, and was followed down on both sides. A route may begin at any site on the face whose depth is less than −0.8 Å, since moves along the face are taken to be easier. A lower state or route may exist, and a hop this near the face needn't have the bulk's barrier. Last, as a test, each buried state with a film atom over 0.6 Å off its clean site was shaken at random, by about 0.08 Å an atom, and relaxed again. One such shake can miss an unstable state.", "known_errors": ["Our check against measurements, mostly quoted ones, had only lone atoms in pure metals, with no halogen and only two on a lattice site. It added the interstitials' zero-point energies. For the deepest H's energy against the enthalpy of solution in the bulk, in 14 cases (H), rev-vdW-DF2 was off by a mean 0.11 eV (24% of their mean size), and by 21% in the changes between them, which met our mark. The first figure is 42% in RPBE, 52% in BEEF-vdW and 23% in r²SCAN+rVV10. For the face's state against the deepest, beside the enthalpy of segregation, in 15 cases (C, S, Si and H), rev-vdW-DF2 was off by a mean 0.29 eV (23% of their mean size), and by 56% in the changes between them, which missed our mark. The first figure is 25% in RPBE, 25% in BEEF-vdW and 30% in r²SCAN+rVV10. Those on a lattice site were off by 0.70 eV (50%) and 0.75 eV (79%), against measurements that we had marked beforehand as weak.", "For the barriers against measured ones, most of which are of diffusion in the bulk and were set beside the inner hop's, in 15 cases (C, H, N and O), rev-vdW-DF2 was off by a mean 0.24 eV (18% of their mean size), and by 34% in the changes between them, which missed our mark. The first figure is 17% in RPBE, 19% in BEEF-vdW and 19% in r²SCAN+rVV10.", "In random samples, the differences between a case's states and tops moved by a mean 0.01 eV (1% of their mean size) and at most 0.10 eV, in 174 cases, with two more k-points each way in rev-vdW-DF2. Lone atoms' formation energies then moved by a mean 0.01 eV (1% of their mean size) and at most 0.14 eV, in 171 cases. The Bader charges' grid wasn't tested.", "Our DFT code, a second code with its own datasets, differed on the energies between states and tops by a mean 0.02 eV (1% of their mean size) and at most 0.14 eV, in 122 cases, and in r²SCAN+rVV10 by a mean 0.02 eV (1% of their mean size) and at most 0.15 eV, in 122 cases. It didn't repeat the formation energies.", "On lattice sites, a larger slab moved those differences in rev-vdW-DF2 by a mean 0.11 eV (13% of their mean size) and at most 0.53 eV, in 18 cases, and the formation energies by a mean 0.09 eV (5% of their mean size) and at most 0.59 eV, in 20 cases.", "Between the atoms, a larger slab moved those differences in rev-vdW-DF2 by a mean 0.08 eV (4% of their mean size) and at most 0.37 eV, in 9 cases, and the formation energies by a mean 0.05 eV (4% of their mean size) and at most 0.20 eV, in 9 cases.", "With three times the starts, on the same potential, 1 of 119 states and 1 of 15 tops were new or over 0.05 eV lower."], "states": {"on the face": {"mean_formation_energy_eV": {"from": "HF less ½ H2, in the gas", "rev-vdW-DF2": -0.65, "RPBE": -0.4, "BEEF-vdW": -0.62, "r²SCAN+rVV10": -0.76, "range": "0.36 eV, 59% of their mean size", "signs": "agree"}, "in_rev-vdW-DF2": {"depth_Å": -1.67, "height_over_the_clean_face's_outermost_atoms_Å": 1.75, "nearest_neighbours_Å": {"Si": [1.67]}, "nearest_other_guest_Å": 2.4, "bader_charge_e": -0.79, "largest_move_of_a_film_atom_Å": 0.74, "strain_energy_of_the_film_without_its_guests_on_the_structures_mesh_eV": 3.51, "wavenumbers_cm-1": "178 239 560", "it_and_its_neighbours_Å": "F 0.00 0.00 1.75; Si 0.34 0.89 0.37; F -3.12 0.02 2.27; F 1.53 1.77 1.23; F 1.59 -1.91 1.33; F -2.06 -2.97 2.28; F -0.04 4.07 1.64; F -4.08 2.64 2.23"}}, "shallow": {"energy_over_that_on_the_face_eV": {"rev-vdW-DF2": 3.69, "RPBE": 3.69, "BEEF-vdW": 3.72, "r²SCAN+rVV10": 4.02, "range": "0.33 eV, 9% of their mean size", "signs": "agree"}, "in_rev-vdW-DF2": {"depth_Å": 1.91, "height_over_the_clean_face's_outermost_atoms_Å": -2.24, "nearest_neighbours_Å": {"Si": [1.65]}, "nearest_other_guest_Å": 3.97, "bader_charge_e": -0.92, "largest_move_of_a_film_atom_Å": 1.18, "strain_energy_of_the_film_without_its_guests_on_the_structures_mesh_eV": 6.84, "wavenumbers_cm-1": "251 277 588", "it_and_its_neighbours_Å": "F 0.00 0.00 -2.24; Si 1.18 0.53 -1.21; F 3.58 -1.87 2.69; F -1.21 -0.52 1.50; F -0.58 -3.51 1.49; F 1.57 3.72 2.57; F -1.88 2.22 1.44; F 2.27 0.94 2.59"}}, "deep": {"energy_over_that_on_the_face_eV": {"rev-vdW-DF2": 3.55, "RPBE": 3.61, "BEEF-vdW": 3.62, "r²SCAN+rVV10": 3.91, "range": "0.36 eV, 10% of their mean size", "signs": "agree"}, "in_rev-vdW-DF2": {"depth_Å": 2.34, "height_over_the_clean_face's_outermost_atoms_Å": -2.4, "nearest_neighbours_Å": {"Si": [1.67]}, "nearest_other_guest_Å": 4.39, "bader_charge_e": -0.92, "largest_move_of_a_film_atom_Å": 1.11, "strain_energy_of_the_film_without_its_guests_on_the_structures_mesh_eV": 7.02, "wavenumbers_cm-1": "261 284 558", "it_and_its_neighbours_Å": "F 0.00 0.00 -2.40; Si -1.19 -0.46 -1.33; F -1.40 -3.61 2.59; F 1.99 -2.31 1.42; F 0.07 3.06 1.43; F -3.37 1.93 2.65; F 1.81 0.67 1.54; F -2.26 -0.87 2.66"}}}, "barriers": {"rates": "By transition-state theory for one atom, at kT/h over the highest in free energy of the top and the two states, with no tunnelling or count of equivalent paths. Only that atom vibrates, harmonically and as in rev-vdW-DF2, with modes under 50 cm⁻¹ raised to that. At a top it has the two modes across its own motion.", "°C": [200, 300, 400], "from the face to the shallow state": {"route": "PET-MAD's route has 2 saddles, of which DFT tried the highest 1. DFT tried the tops of 2 routes.", "inward": {"barrier_eV": {"rev-vdW-DF2": 3.87, "RPBE": 3.84, "BEEF-vdW": 3.93, "r²SCAN+rVV10": 4.24, "range": "0.40 eV, 10% of their mean size"}, "rev-vdW-DF2_zero_point_change_to_the_top_eV": -0.01, "rev-vdW-DF2_prefactor_at_300_°C_per_s": "3.7e+12", "log10_rate_constant_per_s": {"rev-vdW-DF2": [-28.6, -21.4, -16.3], "RPBE": [-28.3, -21.1, -16.1], "BEEF-vdW": [-29.2, -21.9, -16.8], "r²SCAN+rVV10": [-32.5, -24.6, -19.1], "range": [4.2, 3.5, 3.0]}}, "outward": {"no_single_barrier_or_rate": "On PET-MAD the route passes a minimum 3.8 eV under this state, at a depth of -1.4 Å, from which it has to climb 0.9 eV. If it is that deep, it would hold the atom, and the top's height wouldn't give the time that this way takes.", "top_over_this_state_eV": {"rev-vdW-DF2": 0.18, "RPBE": 0.16, "BEEF-vdW": 0.21, "r²SCAN+rVV10": 0.22, "range": "0.06 eV, 31% of their mean size"}}, "top_in_rev-vdW-DF2": {"depth_Å": 1.26, "height_over_the_clean_face's_outermost_atoms_Å": -1.55, "nearest_neighbours_Å": {"Si": [1.67]}, "nearest_other_guest_Å": 3.17, "bader_charge_e": -0.9, "largest_move_of_a_film_atom_Å": 1.37, "strain_energy_of_the_film_without_its_guests_on_the_structures_mesh_eV": 8.04, "wavenumbers_cm-1": "295 557", "it_and_its_neighbours_Å": "F 0.00 0.00 -1.55; Si 1.51 0.54 -1.10; F 4.02 -1.87 2.77; F -0.85 -0.54 1.45; F -0.22 -3.50 1.50; F 1.96 3.72 2.76; F -1.54 2.17 1.32; F 2.73 0.94 2.68"}, "minima_on_its_two_sides_in_rev-vdW-DF2": {"outer": {"is": "with one of the film's atoms moved by over 1.5 Å", "depth_Å": 0.56, "eV_against_the_top_on_the_structures_mesh": -1.63}, "inner": {"is": "shallow", "depth_Å": 1.9, "eV_against_the_top_on_the_structures_mesh": -0.2}}}, "from the shallow state to the deep state": {"route": "PET-MAD's route has 10 saddles, of which DFT tried the highest 3. DFT tried the tops of 2 routes.", "inward": {"no_single_barrier_or_rate": "In rev-vdW-DF2 on the structures' mesh, the route passes a minimum 3.69 eV under this state, at a depth of -1.5 Å, from which it has to climb 3.59 eV. That minimum would hold the atom, and the top's height wouldn't give the time that this way takes.", "top_over_this_state_eV": {"rev-vdW-DF2": 0.18, "RPBE": 0.16, "BEEF-vdW": 0.21, "r²SCAN+rVV10": 0.22, "range": "0.06 eV, 31% of their mean size"}}, "outward": {"no_single_barrier_or_rate": "In rev-vdW-DF2 on the structures' mesh, the route passes a minimum 3.56 eV under this state, at a depth of -1.5 Å, from which it has to climb 3.89 eV. That minimum would hold the atom, and the top's height wouldn't give the time that this way takes.", "top_over_this_state_eV": {"rev-vdW-DF2": 0.31, "RPBE": 0.23, "BEEF-vdW": 0.31, "r²SCAN+rVV10": 0.33, "range": "0.10 eV, 34% of their mean size"}}, "top_in_rev-vdW-DF2": {"depth_Å": 1.26, "height_over_the_clean_face's_outermost_atoms_Å": -1.56, "nearest_neighbours_Å": {"Si": [1.67]}, "nearest_other_guest_Å": 3.18, "bader_charge_e": -0.9, "largest_move_of_a_film_atom_Å": 1.37, "strain_energy_of_the_film_without_its_guests_on_the_structures_mesh_eV": 8.03, "wavenumbers_cm-1": "296 559", "it_and_its_neighbours_Å": "F 0.00 0.00 -1.56; Si 1.51 0.54 -1.10; F 4.02 -1.87 2.77; F -0.85 -0.54 1.45; F -0.21 -3.51 1.50; F 1.96 3.73 2.75; F -1.54 2.17 1.32; F 2.73 0.94 2.68"}, "minima_on_its_two_sides_in_rev-vdW-DF2": {"outer": {"is": "shallow", "depth_Å": 1.9, "eV_against_the_top_on_the_structures_mesh": -0.2}, "inner": {"is": "with one of the film's atoms moved by over 1.5 Å", "depth_Å": 0.56, "eV_against_the_top_on_the_structures_mesh": -1.63}}}}, "doubts": ["Some of these results are doubtful; see the notes after them."], "notes_on_the_results": {"doubts": ["The state on the face isn't the lowest that was found. A structure with a further guest on another site lies 0.77 eV lower, in rev-vdW-DF2 on the structures' mesh, and such structures weren't sought for themselves.", "The shallow state has one of the film's atoms 1.2 Å off its site, so its energy includes that rearrangement.", "The shallow state isn't the lowest that was found. A structure with one of the film's atoms moved by over 1.5 Å lies 1.44 eV lower, in rev-vdW-DF2 on the structures' mesh, and such structures weren't sought for themselves."]}, "run_times": ["rev-vdW-DF2 single points on a crystal at several volumes in VASP (2 atoms): 370 s on 16 vCPUs (AMD EPYC).", "RPBE single points on a crystal at several volumes in VASP (2 atoms): 31 s on 16 vCPUs (AMD EPYC).", "BEEF-vdW single points on a crystal at several volumes in VASP (2 atoms): 431 s on 16 vCPUs (AMD EPYC).", "r²SCAN+rVV10 single points on a crystal at several volumes in VASP (2 atoms): 89 s on 16 vCPUs (AMD EPYC).", "a search with the learned potential PET-MAD, 9 runs (72 to 79 atoms): 22 to 5,039 s each on 16 vCPUs (AMD EPYC, Intel Xeon).", "rev-vdW-DF2 relaxation of a slab in VASP, with the learned potential PET-MAD choosing the steps, 26 runs (72 to 79 atoms): 756 to 7,737 s each on 16 vCPUs (AMD EPYC, Intel Xeon).", "rev-vdW-DF2 single point on a slab in VASP, with Bader's charges by critic2, 7 runs (72 to 79 atoms): 636 to 895 s each on 16 vCPUs (AMD EPYC, Intel Xeon).", "RPBE, BEEF-vdW and r²SCAN+rVV10 single points on a slab in VASP, 6 runs (72 to 79 atoms): 1,857 to 5,537 s each on 16 vCPUs (AMD EPYC, Intel Xeon).", "rev-vdW-DF2 test for spin in VASP (72 atoms): 4,299 s on 16 vCPUs (AMD EPYC).", "rev-vdW-DF2 test for spin, force constants of a guest, and single point without it in VASP, 5 runs (79 atoms): 2,093 to 6,311 s each on 16 vCPUs (AMD EPYC).", "rev-vdW-DF2 search for a saddle in VASP, with the learned potential PET-MAD choosing the steps, 6 runs (79 atoms): 2,230 to 4,341 s each on 16 vCPUs (AMD EPYC).", "rev-vdW-DF2 relaxations from a saddle's two sides in VASP, with the learned potential PET-MAD choosing the steps, 2 runs (79 atoms): 3,953 to 4,858 s each on 16 vCPUs (AMD EPYC, Intel Xeon).", "rev-vdW-DF2 band between two minima in VASP, with the learned potential PET-MAD choosing the steps, 2 runs (79 atoms): 16,408 to 19,166 s each on 32 vCPUs (AMD EPYC).", "rev-vdW-DF2 relaxation of a molecule, and its single points in four functionals, in VASP, 2 runs (2 atoms): 132 to 278 s each on 16 vCPUs (AMD EPYC, Intel Xeon)."]}